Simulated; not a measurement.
{"formula": "Cu2ZnSiSe4", "space_group": "Pmn2_1", "property": "band gap under pressure", "method": {"name": "r²SCAN, from cells of slightly less and more volume with the shape and atoms relaxed, at 0 K", "program": "dft", "known_error": "In our tests of r²SCAN on nine mostly stiff crystals without moments, the gap's dE/d ln V was on average 1.0 eV from the measured one and its dE/dP 7 meV per GPa, though a soft crystal's error per GPa can be many times that."}, "notes": ["The remaining notes are on the crystal's structure and ground state.", "r²SCAN puts Cu's and Ag's filled d levels too high, so such a compound's gap is typically 0.6 to 1.1 eV too narrow, and can close."], "structure": {"cell": {"a": 7.738, "b": 6.772, "c": 6.452}, "sites": [["Cu", "4b", 0.2478, 0.1732, 0], ["Zn", "2a", 0, 0.3484, 0.4899], ["Si", "2a", 0, 0.6688, 0.99], ["Se", "2a", 0, 0.3494, 0.8726], ["Se", "2a", 0, 0.6813, 0.3472], ["Se", "4b", 0.2399, 0.8369, 0.8704]], "relaxed_in": "r²SCAN", "starting_structure": "a calculated one from the Materials Project"}, "values": {"gap_slope_with_pressure_meV_per_GPa": 61.9, "gap_slope_with_log_volume_eV": -4.36, "least_direct_gap_slope_with_log_volume_eV": -4.36, "hydrostatic_bulk_modulus_GPa": 70.5}, "ground_state": {"method": "r²SCAN", "program": "dft", "energy_above_hull_meV_per_atom": 4, "band_gap_eV": 0.92, "magnetic_order": "none"}, "notes_on_the_results": {"notes": ["With 2% less and more volume (steps of 0.02 in ln V), and the shape and atoms relaxed, the pressure changes by +1.48 and −1.34 GPa, which is a bulk modulus of 70.5 GPa. Each 1% of volume changes a by 0.36%, b by 0.35% and c by 0.29%.", "The r²SCAN gap changes by +88 meV when squeezed and by −86 meV when stretched, so dE/d ln V is −4.36 eV and dE/dP is 61.9 meV per GPa.", "The gap stays direct, so the least direct gap has nearly the same slope."]}, "run_times": {"this_property": ["r²SCAN relaxation in a fixed cell, 6 runs (16 atoms, 120 k-points): from 26 s (2 steps) to 69 s (5 steps) on 16 vCPUs (AMD EPYC), summing to 4.8 min.", "r²SCAN single point with band energies, 3 runs (16 atoms): from 14 s (36 k-points, bands at 47 k-points) to 34 s (72 k-points, bands at 46 k-points) on 16 vCPUs, summing to 64 s.", "Together these used 93 vCPU-minutes."]}}